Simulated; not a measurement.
{"formula": "K6Si2O7", "space_group": "P2_1/c", "property": "point defect", "of": {"defect": "interstitial H"}, "method": {"name": "r²SCAN supercell at one k-point, searched from several starting structures in PBEsol, corrected for its size, and set against HSE06's band edges", "program": "VASP 6.6.1, with our DFT code for the band edges and the permittivity, and pydefect 0.10.1 for the correction", "known_error": "Hydrogen's levels were 0.07 eV from measured ones on average in eight semiconductors, though in wide gaps it came out deep where a shallow state is also seen; formation energies were 0.5 eV off for Schottky and Frenkel pairs, nearly all in halides, and a like calculation of neutral oxygen vacancies was 0.8 eV off."}, "notes": ["Charges from +1 to −1 were calculated, in a supercell of 60 atoms whose images lie 10.9 Å apart. There, at one mean-value k-point, away from Γ, VASP relaxed eleven defect structures with PBEsol, and then, with r²SCAN, the best at each charge that the defect held. A relaxation stops, often at its first step in the second functional, once it is predicted to gain under 4 meV more in the first or 8 meV in the second, and that gain is counted. One that runs out of steps may have up to 50 meV left. The size correction (after Kumagai and Oba) uses a static permittivity of 6.3 to 7.8 by axis.", "Only its likeliest places were calculated, so a lower one may have been missed. Only the nearest neighbours are listed, so longer bonds may be left out. HSE06 often makes so wide a gap too narrow, by a few tenths of an eV or, in the widest, by over 2 eV, so levels may lie further from one edge or both than is given, and one just inside the true gap may be missed. The edges' error also passes into the formation energies of charged states, and of those with a shallow or localised carrier.", "The remaining notes are on the crystal's structure and ground state.", "The gap in r²SCAN is typically 20 to 30% too narrow, by our tests."], "values": {"host_band_gap_eV": 5.25, "stable_charges": [1, -1], "transition_levels": [{"charges": "+1/-1", "above_valence_band_eV": 3.38, "below_conduction_band_eV": 1.87}], "formation_energy_with_fermi_level_at_valence_band_top_eV": {"+1": -1.31, "0": 2.88, "-1": 5.46}, "formation_energy_with_fermi_level_in_mid_gap_eV": 1.32, "growth_for_these_energies": {"favours_the_defect": "most", "chemical_potentials_from_elements_at_0_K_eV": {"H": -0.71}, "in_equilibrium_with": ["H₂ gas at 1000 K and 1 bar"]}}, "structure": {"cell": {"a": 6.436, "b": 8.87, "c": 10.855, "beta": 124.88}, "sites": [["K", "4e", 0.1028, 0.2179, 0.2224], ["K", "4e", 0.2931, 0.5262, 0.0454], ["K", "4e", 0.4708, 0.149, 0.0857], ["Si", "4e", 0.174, 0.636, 0.6263], ["O", "2a", 0, 0, 0], ["O", "4e", 0.0054, 0.2147, 0.4346], ["O", "4e", 0.2391, 0.5818, 0.7878], ["O", "4e", 0.4279, 0.6589, 0.6287]], "relaxed_in": "r²SCAN", "starting_structure": "a measured one from the Crystallography Open Database"}, "ground_state": {"method": "r²SCAN", "program": "our DFT code", "energy_above_hull_meV_per_atom": 0, "magnetic_order": "none"}, "notes_on_the_results": {"notes": ["Aligned by the mean electrostatic potential, HSE06's valence-band top lies 0.78 eV below r²SCAN's, and its conduction-band bottom 0.22 eV above r²SCAN's, whose gap is 4.24 eV with the supercell's settings. Unless it is said below, a deep level stays put while those edges move, so its depth changes by that edge's shift.", "The level (+1/−1) takes more than one electron at once (negative U), and there the charge 0 lies 0.81 eV higher.", "At a charge of +1, it has 1 O at 0.98 Å. At a charge of −1, it has 5 K at 2.40 to 2.69 Å and 2 O at 2.90 Å.", "H₂ is taken as no richer than at 1000 K and 1 bar, and all else is at 0 K. Steam and hydrogen's other gaseous compounds are counted only as solids at 0 K, so in a crystal that hydrogen reduces easily the true formation energy is higher. With the Fermi level less than 1.31 eV above the valence-band top its energy is below zero, so it would form until it had pushed the Fermi level back."]}, "run_times": {"this_property": ["Our DFT code, r²SCAN single point (30 atoms, 24 k-points): 13 s on 4 vCPUs (AMD EPYC).", "Our DFT code, HSE06 single point (30 atoms, 12 k-points): 91 s on 16 vCPUs (AMD EPYC).", "Our DFT code, r²SCAN single point with band energies (30 atoms, 40 k-points, bands at 4 k-points): 10 s on 16 vCPUs (AMD EPYC).", "Our DFT code, r²SCAN DFPT Γ-point phonons, permittivity and Born charges with their ground state (30 atoms, 24 k-points, further k-points of its own for the field's response): 84 s on 16 vCPUs (AMD EPYC).", "pydefect, finite-size charge corrections, 11 runs: 2 to 3 s each on 4 vCPUs (Intel Xeon), summing to 23 s.", "Its runs, timed or not, include those on the perfect crystal, and any on an element, but not those behind its hull of competing phases."]}}